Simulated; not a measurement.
{"material": "amorphous Y₀.₉Ti₀.₁O₁.₅₅ on GaN", "family": "amorphous insulators on GaN and silicon carbide", "design": {"channel": "GaN", "host": "Y", "guest": "Ti", "share": 0.1, "nitrogen": 0}, "what": "band alignment of amorphous Y₀.₉Ti₀.₁O₁.₅₅ on GaN(0001)", "method": "The line-up is the mean of 10 stacks in r²SCAN, and the insulator's edges are the median of 6 vibrating cells in dielectric-dependent PBE0. All were quenched with the learned potential PET-MAD. The channel's edges are HSE06's, with spin–orbit coupling. The code is our DFT code, but for the channel's lattice and spin–orbit shift and the permittivity, which are VASP's. The interfaces are abrupt, with no interlayer. A stack has a gap if r²SCAN gives it over 0.3 eV at its one k-point. The others are averaged in, and the barriers are unsound if they are the majority. The optical permittivity is from r²SCAN in VASP.", "check_against_measurements": {"summary": "Barriers for holes were compared with 18 photoemission values from three groups, mostly of simple oxides on GaN. A change of insulator within one group's values was 0.63 eV off, against 1.03 eV for predicting no change, but among the metal oxides alone it was hardly better than predicting no change. Barriers for electrons failed the same check (1.6 eV off, no better than no change), and oxynitrides, the interface's own dipole and the other properties are unchecked.", "properties": {"barrier for holes": {"bar": "missed, with an error in a change of 0.63 eV, where 0.5 was allowed and predicting no change gives 1.03", "least_change_taken_as_resolved": "0.65 eV"}}, "failed": {"barrier for electrons": "an error in a change of 1.63 eV, against a bar of 0.50 and 1.60 for predicting no change"}}, "known_limit": "Against 12 measured cases on GaN and SiC, ten of this method's conduction edges were within about 0.8 eV, as often high as low. MgO's was about 3 eV too low, and that of an oxide of Al and Ti 1.5 eV too high. So a change in the barrier for electrons between insulators was no better than predicting none.", "caveats": ["By our own rule, a cell is partly crystallised if its cations' strongest Bragg peak is over half a perfect crystal's. Glassy ones have 0.15 to 0.4 of it, and some lie between.", "The hybrid's gaps of these glasses can miss those of real films by about 2 eV either way. Silica's is 9.9 eV against a measured 8.9 (Afanas'ev and Stesmans, 2000), and MgO's barriers on GaN are 2.3 eV for holes and 0.1 for electrons, against a measured 1.2 and 2.8 (Supardan and colleagues, 2019)."], "percent_of_stacks_with_a_gap": 100.0, "channel_gap_ev": 3.154, "values": {"electron_barrier_ev": 1.594, "hole_barrier_ev": 0.994, "insulator_gap_ev": 5.743, "density_g_cm3": 4.895, "optical_permittivity": 3.899}, "standard_errors_of_sampling": {"electron_barrier_ev": 0.149, "hole_barrier_ev": 0.098, "insulator_gap_ev": 0.136, "density_g_cm3": 0.021, "optical_permittivity": 0.015}, "partly_crystallised_but_counted_with_the_rest": {"stacks": "0 of 10", "cells_of_the_glass": "2 of 6"}, "definitions": "The barrier for holes is the channel's valence edge less the insulator's, and that for electrons is the insulator's conduction edge less the channel's. By our own rule, the glass's valence edge passes over one filled level for every 20 anions, which in oxides usually puts it 0.2 to 0.7 eV under the highest, and with nitrogen can put it further. Its conduction edge passes over up to as many empty levels that are spread over fewer than ten atoms.", "run_times": ["r²SCAN and HSE06 on the channel's crystal in our DFT code (4 atoms): 11 s on 16 vCPUs (Intel Xeon).", "melt, quench and vibrations of the glass with PET-MAD, 6 runs (102 atoms): 833 to 969 s each on 4 vCPUs (Intel Xeon).", "r²SCAN relaxation of the glass in our DFT code, 6 runs (102 atoms): 126 to 508 s each on 16 vCPUs (AMD EPYC, Intel Xeon).", "levels of the glass in our DFT code, once with HSE06 and twice with dielectric-dependent PBE0, 6 runs (102 atoms): 222 to 388 s each on 16 vCPUs (AMD EPYC, Intel Xeon).", "melt and quench of the insulator on the channel with PET-MAD, 10 runs (279 atoms): 524 to 1,206 s each on 16 vCPUs (AMD EPYC, Intel Xeon).", "r²SCAN relaxation of the stack in our DFT code, 10 runs (369 atoms): 256 to 1,077 s each on 16 vCPUs (AMD EPYC, Intel Xeon)."]}